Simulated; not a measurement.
{"formula": "Mo3Mn3C", "space_group": "Fd-3m", "property": "magnetic ground state among collinear orders", "method": {"name": "r²SCAN", "program": "dft", "known_error": "On metals of V to Ni other than oxides and halides in our tests, it told rightly whether a magnet has a net moment or is an antiferromagnet in 82 of 96, made strong magnets' net moments 14% too large on average, and gave moments to 13 of 22 that have no magnetic order. Its competing phases and elements may have used one too. Put on one zero, their energies agreed within 0.13 meV per atom in nine of ten, but about one magnetic run in fifty ended in another state."}, "notes": ["The moments are spins alone, and a site's is that within a sphere whose radius is about 0.4 of its atom's shortest bond.", "A label such as Mn1 counts that element's sites, in the structure's order.", "The polarisation is averaged over about 0.1 eV.", "Moments that are too large can reverse the polarisation's sign, as they do in iron.", "In our tests r²SCAN made most magnetic metals' net moments too large, a few by over half. A weak moment can be several times too large, and even a large one may not be real.", "r²SCAN's large moments on Mn made several metals' volumes over 5% too large in our tests."], "caution": "Some of these results are doubtful; see the notes after them.", "values": {"magnetic_order": "ferrimagnetic", "kind_of_order_is_decided_in_this_method": true, "net_moment_μB_per_formula_unit": 2.89, "magnetisation_T": 0.37, "site_moments_μB": {"Mo": -0.15, "Mn1": -2.77, "Mn2": 3.1, "C": 0.04}, "spin_polarisation_at_fermi_level_percent": 14, "list_of_orders": [{"order": "the ground state's order (spins opposed in all of the Mn1–Mn2 pairs at 2.45 Å and none of the Mn2–Mn2 pairs at 4.11 Å)", "energy_meV_per_magnetic_atom": 0}, {"order": "spins opposed in 7/8 of the Mn1–Mn2 pairs at 2.45 Å and 1/4 of the Mn2–Mn2 pairs at 4.11 Å", "energy_meV_per_magnetic_atom": 44}, {"order": "spins opposed in 3/4 of the Mn1–Mn2 pairs at 2.45 Å and 1/3 of the Mn2–Mn2 pairs at 4.11 Å", "energy_meV_per_magnetic_atom": 76}]}, "structure": {"origin_choice": 2, "cell": {"a": 11.318}, "sites": [["Mo", "48f", 0.4372, 0.125, 0.125], ["Mn", "16c", 0, 0, 0], ["Mn", "32e", 0.2089, 0.2089, 0.2089], ["C", "16d", 0.5, 0.5, 0.5]], "relaxed_in": "r²SCAN", "starting_structure": "a calculated one from the Materials Project"}, "ground_state": {"method": "r²SCAN", "program": "dft", "energy_above_hull_meV_per_atom": 11}, "notes_on_the_results": {"notes": ["By their coarse meshes of k-points, the list's energies can be several meV off.", "Spins are opposed in all of the Mn1–Mn2 pairs at 2.45 Å and in none of the Mn2–Mn2 pairs at 2.69 Å.", "This is the lowest state found from 29 collinear starts. The list's distances and energies, per Mn, are from rougher runs with fewer k-points, on the structure relaxed from parallel spins. Some spins of a parallel start turned over by themselves, so there is no relaxed parallel state to compare with. The list leaves out further states, from +83 up."]}}